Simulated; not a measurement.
{"formula": "Ca3Au4", "space_group": "R-3", "property": "surface energy and work function", "of": {"face": "(1 1 -2 0)", "terminations": ["Ca, with Au at 0.33 Å beneath it as cut", "2 Au, with Ca at 0.81 Å beneath it as cut"]}, "method": {"name": "r²SCAN on a slab", "program": "dft", "known_error": "In our r²SCAN tests, work functions were 0.2 eV too low on average and up to 0.7 (37 faces of 16 crystals), and five elements' mean surface energies within 21% of measurement; compounds' are untested."}, "notes": ["The surface stress is rough: in our test on one face of a metal, it went from 0.8 to 1.9 N/m with the mesh and the thickness.", "The cut breaks 25.5 Ca–Au (2.97 to 3.38 Å), 2.1 Au–Au (2.94 Å) and 2.1 Ca–Ca (3.57 Å) bonds per nm², for the two new faces together.", "The slab's two sides differ, so its energy and stress are their means, and any pair of numbers is in the order of the terminations.", "The slab is bare and stoichiometric. A learned potential (PET-OMat) chose its cut and starting positions, from which r²SCAN relaxed it, with its middle held. A reconstruction may have been missed, and no other thickness was tried.", "The values leave out spin–orbit coupling."], "values": {"mean_surface_energy_J_per_m2": 0.79, "work_function_eV": [2.76, 3.73], "mean_tensile_surface_stress_averaged_over_directions_N_per_m": 0.8, "outer_atoms_move_out_from_slab_middle_A": [{"Ca": -0.13}, {"Au": -0.01}]}, "structure": {"cell": {"a": 13.765, "c": 5.932}, "sites": [["Ca", "18f", 0.0456, 0.2089, 0.2373], ["Au", "3a", 0, 0, 0], ["Au", "3b", 0, 0, 0.5], ["Au", "18f", 0.0544, 0.444, 0.39]], "relaxed_in": "r²SCAN", "starting_structure": "a calculated one from the Materials Project", "slab": {"atoms": 28, "thickness_A": 13.8, "surface_cell": {"a": 5.93, "b": 8.19, "gamma": 76.0}}}, "ground_state": {"method": "r²SCAN", "program": "dft", "energy_above_hull_meV_per_atom": 2, "magnetic_order": "none"}, "notes_on_the_results": {"notes": ["Another cut of this face gives 0.8 J/m²."]}, "run_times": {"this_property": ["The learned potential PET-OMat, first guess at the structure, which DFT may not use (14 atoms): 10 s on 4 vCPUs (Intel Xeon).", "The learned potential PET-OMat, screening and relaxations of candidate slabs, 3 runs (at most 112 atoms): from 97 s (1 face) to 6.8 min (13 faces) on 16 vCPUs, summing to 10 min.", "r²SCAN relaxation in a fixed cell, 5 runs (cell with vacuum): from 64 s (28 atoms, 35 k-points, 5 steps) to 2.4 min (56 atoms, 15 k-points, 5 steps) on 16 vCPUs (AMD EPYC), summing to 8.4 min.", "r²SCAN single point, 9 runs: from 48 s (14 atoms, 637 k-points) to 2.6 min (28 atoms, 364 k-points) on 16 vCPUs (AMD EPYC), summing to 15 min.", "Together these used 9.1 vCPU-hours.", "These runs were for 5 cuts of its faces together."]}}